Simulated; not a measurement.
{"formula": "Sr6Nb7O21", "space_group": "R-3", "property": "surface energy and work function", "of": {"face": "(2 1 -3 1)", "terminations": ["Sr6O7, with Nb7O14 at 2.01 Å beneath it as cut", "Nb7O14, with Sr6O7 at 2.01 Å beneath it as cut"]}, "method": {"name": "r²SCAN on a slab", "program": "dft", "known_error": "In our r²SCAN tests, work functions were 0.2 eV too low on average and up to 0.7 (37 faces of 16 crystals), and five elements' mean surface energies within 21% of measurement; compounds' are untested."}, "notes": ["The surface stress is rough: in our test on one face of a metal, it went from 0.8 to 1.9 N/m with the mesh and the thickness.", "The cut breaks 21.3 Sr–O (2.77 to 2.88 Å) and 6.2 Nb–O (1.99 to 2.02 Å) bonds per nm², for the two new faces together.", "The slab's two sides differ, so its energy and stress are their means, and any pair of numbers is in the order of the terminations.", "The slab is bare and stoichiometric. A learned potential (PET-OMat) chose its cut and starting positions, from which r²SCAN relaxed it, with its middle held. A reconstruction may have been missed, and no other thickness was tried."], "caution": "Some of these results are doubtful; see the notes after them.", "structure": {"cell": {"a": 15.024, "c": 6.953}, "sites": [["Sr", "18f", 0.0463, 0.2347, 0.1708], ["Nb", "3a", 0, 0, 0], ["Nb", "18f", 0.0471, 0.2364, 0.6667], ["O", "9d", 0.5, 0, 0.5], ["O", "18f", 0.0255, 0.1224, 0.8411], ["O", "18f", 0.0247, 0.6205, 0.8292], ["O", "18f", 0.0745, 0.8533, 0.4977]], "relaxed_in": "r²SCAN", "starting_structure": "a calculated one from the Materials Project", "slab": {"atoms": 102, "thickness_A": 12.0, "surface_cell": {"a": 8.98, "b": 12.7, "gamma": 81.9}}}, "values": {"mean_surface_energy_J_per_m2": 1.2, "work_function_eV": [1.07, 2.25], "mean_tensile_surface_stress_averaged_over_directions_N_per_m": 1.3, "outer_atoms_move_out_from_slab_middle_A": [{"Sr": {"least": -0.33, "greatest": -0.22}, "O": -0.06}, {"O": -0.02, "Nb": -0.1}]}, "ground_state": {"method": "r²SCAN", "program": "dft", "energy_above_hull_meV_per_atom": 4, "magnetic_order": "none"}, "notes_on_the_results": {"notes": ["A work function as low as this is doubtful, and the real one is probably higher.", "The remaining notes are on the crystal's structure and ground state.", "The ground state's Fermi level lies about 0.9 eV above a gap of about 2.7 eV, with 5 electrons between them for every 34 atoms."]}, "run_times": {"this_property": ["The learned potential PET-OMat, first guess at the structure, which DFT may not use (34 atoms): 8 s on 4 vCPUs (Intel Xeon).", "The learned potential PET-OMat, screening and relaxations of candidate slabs, 4 runs: from 94 s (at most 112 atoms, 1 face) to 13 min (at most 200 atoms, 9 faces) on 16 vCPUs, summing to 20 min.", "r²SCAN relaxation in a fixed cell (102 atoms, 15 k-points, cell with vacuum, 6 steps): 10 s on one H100 GPU.", "r²SCAN single point, 2 runs: 2.0 min (34 atoms, 595 k-points) and 5.9 min (102 atoms, 35 k-points, cell with vacuum) on 16 vCPUs (AMD EPYC).", "r²SCAN single point (34 atoms, 539 k-points): 4.8 min on 4 vCPUs (AMD EPYC).", "r²SCAN relaxation in a fixed cell, 4 runs (68 atoms, cell with vacuum): from 5.0 min (30 k-points, 8 steps) to 19 min (25 k-points, 20 steps) on 16 vCPUs (Intel Xeon), summing to 41 min.", "r²SCAN single point, 5 runs: from 89 s (34 atoms, 504 k-points) to 6.0 min (68 atoms, 56 k-points, cell with vacuum) on 16 vCPUs, summing to 21 min.", "Together these used 24 vCPU-hours and 10 s of an H100.", "These runs were for 5 cuts of its faces together."]}}